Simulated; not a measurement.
{"formula": "BaYb2CuO5", "space_group": "Pnma", "property": "magnetic ground state among collinear orders", "method": {"name": "r²SCAN", "program": "dft", "known_error": "On compounds of Ce, Yb and the actinides in our tests, it told rightly whether a magnet has a net moment or is an antiferromagnet in 29 of 41, and gave moments to 30 of 43 that have no magnetic order. Its competing phases and elements may have used any of our builds. Put on one zero, their energies agreed within 0.13 meV per atom in nine of ten, but about one magnetic run in fifty ended in another state."}, "notes": ["The moments are spins alone, and a site's is that within a sphere whose radius is about 0.4 of its atom's shortest bond.", "A label such as Yb1 counts that element's sites, in the structure's order.", "The values with spin–orbit coupling rest on a further run, with no atom moved and the spins started along c. All the others leave it out.", "r²SCAN binds trivalent Yb too weakly, by about 0.6 eV for each Yb atom beyond its usual error, and divalent YbCl₂ by 0.4, in our tests against measurement. It also puts Yb's filled 4f levels too high, which narrows the gap of a compound of divalent Yb or closes it.", "Beside the open 4f shell of trivalent Ce, Eu or Yb, the gap in r²SCAN usually opens at the 4f levels, and was 4 to 8 times too narrow in our tests on five oxides."], "caution": "Some of these results are doubtful; see the notes after them.", "values": {"magnetic_order": "antiferromagnetic", "kind_of_order_is_decided_in_this_method": false, "net_moment_μB_per_formula_unit": 0.0, "site_moments_μB": {"Yb1": [0.92, -0.92], "Yb2": [0.86, -0.86], "Cu": [0.6, -0.6], "O2": [0.09, -0.09], "O3": [0.08, -0.08]}, "with_spin_orbit": {"sizes_of_spin_moments_μB": {"Yb": 0.82, "Cu": 0.6}}, "without_it_on_the_same_k_points": {"sizes_of_spin_moments_μB": {"Yb": 0.89, "Cu": 0.6}}, "list_of_orders": [{"order": "the ground state's order (spins opposed in all of the Cu–Cu pairs at 5.00 Å, all of the Yb1–Yb2 pairs at 3.25 Å and all of the Yb1–Yb1 pairs at 6.06 Å)", "energy_meV_per_magnetic_atom": -0.6}, {"order": "spins opposed in none of the Cu–Cu pairs at 5.00 Å, all of the Yb1–Yb2 pairs at 3.25 Å and none of the Yb1–Yb1 pairs at 6.06 Å", "energy_meV_per_magnetic_atom": 0}, {"order": "spins opposed in all of the Cu–Cu pairs at 5.00 Å, half of the Yb1–Yb2 pairs at 3.25 Å and none of the Yb1–Yb1 pairs at 6.06 Å", "energy_meV_per_magnetic_atom": 0.0}, {"order": "Cu opposed to Yb", "energy_meV_per_magnetic_atom": 1.5}]}, "structure": {"cell": {"a": 12.027, "b": 5.596, "c": 7.081}, "sites": [["Ba", "4c", 0.0959, 0.25, 0.0689], ["Yb", "4c", 0.213, 0.25, 0.6152], ["Yb", "4c", 0.4264, 0.25, 0.8961], ["Cu", "4c", 0.3391, 0.25, 0.2819], ["O", "4c", 0.399, 0.25, 0.5837], ["O", "8d", 0.0682, 0.5052, 0.663], ["O", "8d", 0.2284, 0.0035, 0.3575]], "relaxed_in": "r²SCAN", "starting_structure": "a measured one from the Crystallography Open Database"}, "ground_state": {"method": "r²SCAN", "program": "dft", "energy_above_hull_meV_per_atom": 0}, "notes_on_the_results": {"notes": ["By their coarse meshes of k-points, the list's energies can be several meV off.", "The magnetic order is undecided, since the lowest states are too close to rank with confidence. One of them has a net moment of 1.0 μB per formula unit, and the values are for another. Cu spins are opposed in all of the Cu–Cu pairs at 5.00 Å and in none at 5.60 Å. Yb spins are opposed in all of the Yb1–Yb2 pairs at 3.25 Å and in all at 3.45 Å.", "This is the lowest state found from 56 collinear starts. The list's distances and energies, per Yb or Cu atom, are from rougher runs with fewer k-points, on the structure relaxed from parallel spins. With the full k-points, and relaxed only where that promised a gain, this state lies 0.6 meV per Yb or Cu atom below the state that parallel spins led to. Relaxing this order promised next to no gain, so its structure is the one to which the parallel start relaxed. Some spins of a parallel start turned over by themselves, so there is no relaxed parallel state to compare with. The list leaves out further states, from +0.3 up.", "The ground state's band edges weren't searched for again with spin–orbit coupling, so its gap with that may be too wide."]}}